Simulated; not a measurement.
{"formula": "Cu6MgOF11", "space_group": "P1", "property": "Bader charges", "method": {"name": "r²SCAN+U (U = 3 eV on Cu), with Bader's analysis of the density", "program": "our DFT code", "known_error": "In our tests on over 100 crystals, our DFT code's and VASP's mean charges of an element differed by 0.01 e in the median, and by about 0.3 e at most, in perchlorates, where our DFT code's match a calculation with all the electrons."}, "notes": ["Sites are numbered by element in the order of the structure's list, and are given only where an element's atoms differ by 0.05 e or more.", "A Bader charge is not an oxidation state: in a salt it's usually smaller, and in an alloy it also counts how the atoms share the space.", "Our own script averages the atoms' charges, and gives any maximum of the density on a bond between two like atoms of a non-metal or metalloid to those atoms.", "The remaining notes are on the crystal's structure and ground state.", "In our tests on five chlorides and bromides, the gap in r²SCAN with a U was up to 1.5 eV too narrow. We have tested no fluoride, whose gap may be several eV too narrow.", "r²SCAN+U can choose the wrong magnetic order, or give one to a crystal that really has none."], "caution": "The crystal's structure or ground state is in some doubt; see the notes after the results.", "structure": {"cell": {"a": 5.193, "b": 5.423, "c": 8.076, "alpha": 93.26, "beta": 91.04, "gamma": 85.28}, "sites": [["Cu", "1a", 0, 0, 0], ["Cu", "1a", 0.0419, 0.7015, 0.6525], ["Cu", "1a", 0.0259, 0.3391, 0.3376], ["Cu", "1a", 0.524, 0.2971, 0.5584], ["Cu", "1a", 0.5109, 0.8345, 0.342], ["Cu", "1a", 0.4927, 0.2291, 0.1589], ["Mg", "1a", 0.5196, 0.841, 0.8296], ["O", "1a", 0.3513, 0.1653, 0.3669], ["F", "1a", 0.1895, -0.0076, 0.7444], ["F", "1a", 0.1249, 0.3039, 0.0874], ["F", "1a", 0.2171, 0.6783, 0.4065], ["F", "1a", 0.3386, 0.8392, 0.0453], ["F", "1a", 0.3718, 0.5393, 0.7366], ["F", "1a", 0.6562, 0.1643, 0.9417], ["F", "1a", 0.7001, 0.8788, 0.6165], ["F", "1a", 0.7042, 0.5215, 0.275], ["F", "1a", 0.8563, 0.7118, 0.9109], ["F", "1a", 0.8005, 0.0087, 0.2496], ["F", "1a", 0.9085, 0.3973, 0.5742]], "relaxed_in": "r²SCAN+U (U = 3 eV on Cu)", "starting_structure": "a calculated one from the Materials Project"}, "values": {"mean_charges_e": {"Cu": 1.28, "Mg": 1.79, "O": -1.08, "F": -0.77}, "charges_of_unlike_sites_e": {"Cu1": 1.42, "Cu2": 1.42, "Cu3": 1.36, "Cu4": 0.88, "Cu5": 1.34, "Cu6": 1.28, "F1": -0.79, "F2": -0.71, "F3": -0.76, "F4": -0.8, "F5": -0.78, "F6": -0.77, "F7": -0.81, "F8": -0.74, "F9": -0.78, "F10": -0.75, "F11": -0.73}, "mean_basin_volumes_Å3": {"Cu": 10.1, "Mg": 4.5, "O": 11.3, "F": 13.6}}, "ground_state": {"method": "r²SCAN+U", "program": "our DFT code", "energy_above_hull_meV_per_atom": 97, "magnetic_order": "ferrimagnetic", "kind_of_order_is_decided_in_this_method": false}, "notes_on_the_results": {"notes": ["The remaining notes are on the crystal's structure and ground state.", "The crystal's relaxation moved far from the starting structure.", "Started from a learned potential's guess instead, DFT relaxes the crystal into another form, with space group P1 and 12.04 Å³ per atom, which is 13 meV per atom lower.", "Another structure of this formula, one from the Materials Project in space group P1 too but with its atoms arranged differently, lies 12 meV per atom below the crystal.", "The magnetic order is undecided, since the lowest states are too close to rank with confidence."]}, "run_times": {"this_property": ["Our DFT code, r²SCAN+U single point with Bader charges (19 atoms, 168 k-points, spin-polarised): 4.2 min on 16 vCPUs (Intel Xeon)."]}}